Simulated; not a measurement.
{"formula": "Ag5Br4F", "space_group": "R3m", "property": "effective masses", "method": {"name": "r²SCAN+rVV10 without spin–orbit coupling or phonons, as the bare bands' conductivity masses, averaged over each edge's carriers at 300 K", "program": "The DFT code and BoltzTraP2 26.3.1"}, "notes": ["A carrier's mass is the harmonic mean over directions.", "The distance to the next band is the least at one k-point, among the states within 0.1 eV of the edge.", "Spin–orbit coupling splits a degenerate valence top, and can make the holes' density-of-states mass lighter.", "Values are capped at 50 mₑ. A heavier mass is only rough, and the interpolation's noise can make it far too light.", "Coordinates of k are in the reciprocal axes of the conventional cell.", "The remaining notes are on the crystal's structure and ground state.", "r²SCAN+rVV10 puts Cu's and Ag's filled d levels too high, so such a compound's gap is typically 1 to 2 eV too narrow, and can close."], "caution": "Some of these results are doubtful; see the notes after them.", "structure": {"cell": {"a": 4.204, "c": 51.926}, "sites": [["Ag", "3a", 0, 0, 0], ["Ag", "3a", 0, 0, 0.1873], ["Ag", "3a", 0, 0, 0.3753], ["Ag", "3a", 0, 0, 0.5934], ["Ag", "3a", 0, 0, 0.7812], ["Br", "3a", 0, 0, 0.1362], ["Br", "3a", 0, 0, 0.5423], ["Br", "3a", 0, 0, 0.7302], ["Br", "3a", 0, 0, 0.948], ["F", "3a", 0, 0, 0.3325]], "relaxed_in": "r²SCAN+rVV10", "starting_structure": "a calculated one from the Alexandria database"}, "values": {"electron_mass_mₑ": 0.31, "electron_masses_by_direction_mₑ": {"in the ab plane": 0.35, "along c": 0.26}, "electron_density_of_states_mass_mₑ": 0.29, "effective_density_of_conduction_states_at_300_K_per_cm3": 3.9e+18, "conduction_bottom_at": "Γ", "distance_to_the_next_conduction_band_eV": 1.34, "hole_mass_mₑ": 1.9, "hole_masses_by_direction_mₑ": {"in the ab plane": 1.3, "along c": "over 50"}, "hole_density_of_states_mass_mₑ": 3.3, "effective_density_of_valence_states_at_300_K_per_cm3": 1.5e+20, "valence_top_at": "zone-boundary point k = (0, 0, 1.5)", "distance_to_the_next_valence_band_eV": 0.0}, "ground_state": {"method": "r²SCAN+rVV10", "program": "dft", "energy_above_hull_meV_per_atom": 115, "magnetic_order": "none"}, "notes_on_the_results": {"notes": ["The valence band comes within 0.02 eV of its top at Γ too.", "Holes, whose edge lies at the zone-boundary point k = (0, 0, 1.5): 1.30 mₑ in the ab plane and 480 along c, with a harmonic mean of 1.95. Their band comes within 0.02 eV of that edge at Γ, where the gap counts as direct. Their density-of-states mass, with all bands and valleys, is 3.35 mₑ. Two bands meet at the edge, to within 5 meV.", "The gap of these bands, 0.43 eV, is well under HSE06's with spin–orbit coupling, 1.17, so a light band's mass is probably too light.", "The remaining notes are on the crystal's structure and ground state.", "The crystal's relaxation moved far from the starting structure."], "on_the_method": {"known_error": "These bands' gap is far from HSE06's, which our tests don't cover, and a light band's mass can then be off by a factor of two or more."}}, "run_times": {"this_property": ["r²SCAN+rVV10 single point with band energies (10 atoms, 121 k-points, bands at 28 k-points): 23 s on 4 vCPUs (Intel Xeon).", "r²SCAN+rVV10 single point with band energies, 5 runs (10 atoms, 121 k-points): from 12 s (bands at 64 k-points) to 61 s (bands at 320 k-points) on 16 vCPUs (Intel Xeon), summing to 2.5 min.", "BoltzTraP2, band interpolation and Boltzmann transport (10 atoms, 6 bands, 177 irreducible k-points): 7 s on 4 vCPUs (Intel Xeon).", "Together these used 43 vCPU-minutes."]}}